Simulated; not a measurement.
{"property": "adsorption energy", "adsorbate": "XeF2", "adsorbate_name": "xenon difluoride", "adsorbate_formula": "F2Xe", "surface": "amorphous SiO₂ with 4.1 OH per nm²", "series": ["Adsorption of fluorinating gases on amorphous SiO₂ with 4.1 OH per nm², changing the gas", "Adsorption of XeF2 on hydroxylated amorphous oxides, changing the oxide", "Adsorption of XeF2 on hydroxylated SiO₂, changing its form and face", "Adsorption of XeF2 on the metals, nitrides and oxides that meet in selective deposition, changing the surface", "Adsorption of XeF2 on amorphous SiO₂, changing how the surface is ended"], "definition": "The energy of the slab with one adsorbate, less those of the relaxed clean slab and the free adsorbate, so that a negative one means binding. It has no zero-point, thermal or spin–orbit term.", "method": "Plane-wave PAW DFT, with a dipole correction and Gaussian smearing of 0.01 eV, extrapolated to none. r²SCAN+rVV10 relaxed the slabs at a cutoff of 570 eV with the Γ point. rev-vdW-DF2, RPBE-D3, HSE06-D3 and ωB97M-V are self-consistent single points on those structures, at 510 eV (570 for ωB97M-V). D3 is the dftd3 library's, with zero damping for RPBE and Becke–Johnson damping for HSE06. The free adsorbate is in a box, at Γ. The DFT code's cutoffs are the middle of a smooth edge, and its single points have its search for lower electronic states. The slab's runs have no spin, and that with the adsorbate was tested for a magnetic state.", "slab": "The slab was cut from a glass that the learned potential PET-MAD-S 1.6 quenched from the melt, and that r²SCAN+rVV10 relaxed to zero stress. Its lower part is held, and the cut bonds there are capped with H or OH. That potential chose which silanols to condense, and annealed the top, and r²SCAN+rVV10 then chose among several forms. Its cell has 60 O, 29 Si and 12 H, and one adsorbate on one side, which is 0.69 per nm².", "search": "The learned potential PET-MAD with D3 proposed poses from 80 starts and 24 further moves, and a second search proposed other sites for a product. DFT took a few steps in 13 trials, and went on to relax 6. The search was for the whole molecule, and didn't look for its reactions, whose products may lie much lower. Starts were put in contact, so a barrier may lie between the gas and a structure here.", "known_errors": "Against 14 measured energies of small molecules on hydroxylated silica, r²SCAN+rVV10 failed our check. It missed them by 0.51 eV on average (95% of their mean), mostly binding too strongly, and changes between like cases by 0.30 eV (326%). The other methods' errors in the energies were 83% in rev-vdW-DF2, 78% in RPBE-D3, 101% in HSE06-D3 and 93% in ωB97M-V. All but one of those cases set a powder against the best site of a small patch of glass, which has deep hollows and strained Si. They leave out additions across a Si–O bond, by a rule made after the first results. On quartz, the one crystal, r²SCAN+rVV10's error was 5%. None of those adsorbates had F or Xe. In 76 adsorptions of molecules on silicon and, less often, its oxide and nitride, mostly weak ones, the mean differences from our values corrected to CCSD(T) were 8% (0.05 eV) for r²SCAN+rVV10, 10% for rev-vdW-DF2, 12% for ωB97M-V, 15% for RPBE-D3 and 17% for HSE06-D3. In 70 random cases, two searches that were at least as thorough as this one differed by over 0.05 eV in five (by up to 1.2 eV, or about 50%), and in a sixth only one of them found a minimum with the molecule whole. So a lower structure is missed in a few per cent or more. In 25 cases, 1.3 to 2 times the area moved the energy by 0.02 eV on average (1%), and 0.19 at most. In 27 cases on nine crystalline faces, a slab half as thick again moved it by 0.01 eV on average (1%) and 0.08 at most, but on rutile TiO₂(110) the thickness moved it by up to 0.3 eV (12%). ", "notes": ["This is one patch of 1.5 nm² of one glass, whose sites differ from each other and from other patches'. It has strained small rings, and hollows about 5 Å deep.", "The energies here count from a higher, metastable form."], "adsorption_energy_eV": {"r²SCAN+rVV10": -0.69, "rev-vdW-DF2": -0.55, "RPBE-D3": -0.48, "HSE06-D3": -0.65, "ωB97M-V": -0.69}, "agreement": "The 5 functionals agree on the sign. They span 0.21 eV, or 30% of r²SCAN+rVV10's value.", "lower_product_from_another_start": {"about": "So in r²SCAN+rVV10 the whole adsorbate is at best metastable. The barrier to this wasn't calculated and may be high, and other products may lie lower.", "binding": "It is split into FXe (bonded to the surface's O) and F (bonded to the surface's Si). Within the adsorbate 1 Xe–F bond opened. Within the slab 1 Si–O bond opened.", "energy_from_the_same_zero_eV": {"r²SCAN+rVV10": -1.1, "rev-vdW-DF2": -1.0, "RPBE-D3": -0.97, "HSE06-D3": -1.07, "ωB97M-V": -1.03}}, "log10_of_the_desorption_rate_per_s": {"about": "Only an estimate, which takes the binding energy for the barrier. Its prefactor of 1e16 per second is assumed, and could be off by two or three powers of ten. Each 0.1 eV of error in the energy is about another, and r²SCAN+rVV10 mostly binds too strongly, so the true rate is probably higher, and may lie outside the range. A reaction may come first.", "150 °C": {"r²SCAN+rVV10": 8, "range_over_the_functionals": [8, 10]}, "300 °C": {"r²SCAN+rVV10": 10, "range_over_the_functionals": [10, 12]}}, "in_r²SCAN+rVV10": {"geometry": {"about": "A bond here is a distance within 0.4 Å of the sum of two covalent radii, or 0.3 Å with H.", "binding": "No atom of it is within bonding distance of the surface. It accepts 1 hydrogen bond.", "hydrogen_bonds_ang": [{"surface O–H···F": 1.88}], "height_of_its_lowest_F_over_the_outermost_O_ang": -1.33, "its_most_changed_bonds_free_and_adsorbed_ang": {"Xe–F": [[1.993, 2.04], [1.993, 1.972]]}, "largest_move_in_the_slab_but_for_H_ang": {"O": 0.22}, "shortest_distance_to_its_periodic_images_ang": 8.17}, "parts_of_the_energy_eV": {"straining_the_slab": 0.06, "straining_the_adsorbate": 0.02, "joining_the_two_in_those_shapes": -0.77}, "rVV10's_term_within_the_whole_eV": -0.26, "bader_charges_e": {"net_on_the_adsorbate's_atoms": 0.0, "at_its_closest_bonds_before_and_after": {"surface H (which had bonds to 1 O)": [0.62, 0.64], "adsorbate F (which had bonds to 1 Xe)": [-0.6, -0.65]}}, "dipole_of_the_free_adsorbate_debye": 0.0, "shift_of_the_vacuum_level_on_adsorption_eV": -0.04, "vibrations": {"about": "Harmonic and unscaled. The slab is fixed. Modes against the surface are rough, and those under 100 cm⁻¹ aren't listed.", "free_per_cm": [549, 508, 209, 208], "adsorbed_per_cm": [546, 476, 213, 207], "change_of_zero_point_energy_on_adsorption_eV": 0.02}, "other_relaxed_structures": [{"binding": "No atom of it is within bonding distance of the surface. It accepts 2 hydrogen bonds.", "energy_from_the_same_zero_eV": -0.68}, {"binding": "No atom of it is within bonding distance of the surface, and it has no ordinary hydrogen bond.", "energy_from_the_same_zero_eV": -0.53}], "structure": {"about": "In Å, from the slab's nearest atom, with z along the outward normal.", "cell_ang": [[12.048, 0.0, 0.0], [-0.184, 12.041, 0.0], [0.0, 0.0, 32.0]], "adsorbate": ["Xe 3.85 -0.05 -0.72", "F 1.85 -0.06 -0.31", "F 5.77 -0.04 -1.15"], "nearest_atoms_of_the_slab": ["H 0.00 0.00 0.00", "H 7.59 -1.21 0.04", "O -0.86 0.41 -0.18", "O 8.43 0.19 -0.37", "O 7.18 -2.17 -2.50", "O 7.16 2.49 -0.64", "Si 8.27 1.53 -1.28", "O 7.37 -2.15 0.17", "O 7.99 1.12 -2.84", "O 2.00 2.26 -2.31", "O 1.73 -0.34 -3.38", "Si 1.20 1.21 -3.28", "Si -0.81 1.70 -1.18", "O 0.19 2.86 -0.61", "Si 7.43 -3.06 -1.14", "O -0.31 1.25 -2.68", "H 9.34 0.03 -0.07", "H 7.12 3.43 -0.85"]}}, "orbital_levels_from_the_vacuum_eV": {"about": "A thin slab's edges differ from a thick crystal's, and may be those of either face. An empty level within 1.2 eV of the vacuum is left out.", "r²SCAN+rVV10": {"clean_slab_over_the_whole_zone": {"highest_filled": -8.15, "lowest_empty": -1.94}, "free_adsorbate": {"highest_filled": -8.55, "lowest_empty": -3.85}, "with_the_adsorbate_on_the_mesh": {"highest_filled": -8.13, "lowest_empty": -4.45, "shares_of_those_on_the_adsorbate": [0.02, 0.95]}}, "HSE06": {"clean_slab_over_the_whole_zone": {"highest_filled": -9.09, "lowest_empty": -1.75}, "free_adsorbate": {"highest_filled": -9.5, "lowest_empty": -3.48}, "with_the_adsorbate_on_the_mesh": {"highest_filled": -9.06, "lowest_empty": -4.01, "shares_of_those_on_the_adsorbate": [0.01, 0.94]}}}, "runs_below": "They are those on the slab with its adsorbate, and any that ran out of memory. The references' had like inputs, and are left out with their warnings. The first steps were stopped after six on purpose, which the DFT code can call a failure.", "run_times": ["search for poses with the learned potential PET-MAD-S 1.6.0 and D3 (104 atoms): 908 s on 16 vCPUs (Intel Xeon).", "r²SCAN+rVV10 first steps from several poses in the DFT code, 4 runs (104 atoms): 161 to 556 s each on 8 vCPUs (AMD EPYC).", "r²SCAN+rVV10 relaxation, 6 runs (104 atoms): 40 to 226 s each on 8 vCPUs (AMD EPYC).", "relaxations with a learned potential, and not DFT (104 atoms): 39 s on one shared H100.", "r²SCAN+rVV10 forces at displaced structures, for vibrations, in the DFT code (104 atoms): 467 s on 8 vCPUs (AMD EPYC).", "r²SCAN+rVV10 single point, 4 runs (104 atoms): 132 to 170 s each on 8 vCPUs (AMD EPYC).", "rev-vdW-DF2 and RPBE single points, 2 runs (104 atoms): 46 to 68 s each on 8 vCPUs (AMD EPYC, Intel Xeon).", "HSE06 single point, 2 runs (104 atoms): 12 s each on one H200.", "ωB97M-V single point, 2 runs (104 atoms): 16 to 22 s each on one H200."]}